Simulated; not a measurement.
{"subject": "Segregation of S in place of Al to the coincidence interface of NiAl(110) with Si-terminated 3C-SiC(111)", "series": ["Guests in place of Al at the coincidence interface of NiAl(110) with Si-terminated 3C-SiC(111), in which the guest changes", "S in place of Al at the interfaces of NiAl (CsCl type), in which the other material or the faces that meet changes"], "method": "Plane-wave PAW r²SCAN in our DFT code, at a cutoff of 480 eV, with no spin–orbit coupling, zero-point energy or entropy. The periodic cell has 232 sites and one guest for every 1.16 nm² of the interface, 8.1 Å from its images. Its size is fixed, and its second interface, whose atoms are held, is 12.2 Å away across the NiAl. The learned potential PET-MAD proposed forms at the interface from 82 starts. r²SCAN relaxed 7 of those forms, mostly the likeliest to be lowest. The perfect crystal, in a cell of 128 sites, was searched likewise. Throughout, the perfect crystal included, the guest replaces one Al atom. It may prefer another sort of site, which isn't compared here. A guest beside a vacancy wasn't tried, and a large one may lie lower there. Nor was it tried on the sites of the SiC or inside that, where it may lie lower. Relaxations ran to 0.015 eV/Å, looser than the program's default, on 3 k-points with a Gaussian smearing of 0.25 eV. Each energy is a single point on 22 k-points, at a smearing of 0.15 eV, with a search for lower electronic states, extrapolated to no smearing. In those the program solves a few k-points and interpolates to the rest, which isn't its default, and the search's trials take a coarser mesh. The other cells' meshes are about as dense. The other methods are such single points on r²SCAN's lowest structures, scaled to their own volume of NiAl: PBEsol (390 eV, lengths × 0.9993) and RPBE (390 eV, lengths × 1.0186). Neighbours are an element's atoms up to 1.25 times as far as its nearest. A segregation energy is a form's energy less that of the guest's lowest form in the perfect crystal, so a negative one means that the interface binds it. Whether the guest would dissolve or precipitate isn't tested.", "known_errors": "In our tests on 6 cases at interfaces, twice the area moved the lowest segregation energy by 0.04 eV on average (8% of the mean size, and at most 0.11 eV), and the change in the work of separation by 0.07 eV on average (8% of the mean size, and at most 0.18 eV). Harder searches on other potentials found a form over 0.05 eV lower, in the bulk or at the interface, in none of 20 random cases, and on the faces in 4 of 20. None of those tests had a compound wire or SiO2. ", "lab_check": "Too few measurements could be compared to pass or fail our segregation energies at interfaces. Against the only one, a loosely measured enthalpy at Al's interface with Al₂O₃, r²SCAN bound the guest too weakly, by 57% of the measured size.", "clean_interface": {"method": "r²SCAN", "surface_cells_of_wire_and_partner": [10, 14], "angle_between_their_shortest_lattice_vectors_deg": 10.9, "wire_strain_percent": 0, "partner_principal_strains_percent": [1.4, -0.6], "wire_thickness_A": 12.2, "partner_thickness_A": 10.4, "wire_atoms_in_a_full_layer": 20, "wire_atoms_added_at_the_interface": 0, "wires_outer_layers": [{"atoms": 20, "spacing_from_the_partners_first_layer_A": 2.3}], "pairs_across_the_interface": {"Al-C": {"shortest_A": 3.08}, "Al-Si": {"shortest_A": 2.46, "within_2.78_A": {"pairs_per_nm2": 5.2, "mean_A": 2.58}}, "Ni-C": {"shortest_A": 2.21, "within_2.4_A": {"pairs_per_nm2": 0.9, "mean_A": 2.21}}, "Ni-Si": {"shortest_A": 2.33, "within_2.82_A": {"pairs_per_nm2": 11.2, "mean_A": 2.45}}}, "work_of_separation_J_m2": 3.04, "work_of_adhesion_against_a_perfect_face_J_m2": 3.04, "work_of_parting_one_layer_within_the_wire_J_m2": 3.46, "found_by": "learned potentials' searches over translations and the number of the wire's formula units, with the lowest forms relaxed in r²SCAN. The orientation and termination were chosen, and the interface was kept sharp."}, "in_the_perfect_crystal": [{"form": "in place of Al", "r²SCAN": {"site_without_the_guest": {"neighbours": "8 Ni at a mean 2.48 Å and 6 Al at a mean 2.86 Å", "Voronoi_volume_A3": 11.7}, "guest_to_neighbours_A": {"Ni": [2.27, 2.29, 2.41, 2.43, 2.45, 2.47, 2.69, 2.74], "Al": [2.77, 2.79, 2.9, 2.95, 3.06, 3.07]}, "guest_Voronoi_volume_A3": 11.6, "largest_move_of_the_host_A": 0.08, "guest_Bader_charge_e": -0.79, "guest_Hirshfeld_moment_muB": 0.0}, "PBEsol": {"guest_Hirshfeld_moment_muB": 0.0}, "RPBE": {"guest_Hirshfeld_moment_muB": 0.0}}], "at_the_interface": [{"form": "in place of Al, 1.2 Å from the plane", "such_places_per_nm2": 0.86, "r²SCAN": {"site_without_the_guest": {"neighbours": "6 Ni at a mean 2.53 Å, 1 Si at a mean 2.46 Å and 4 Al at a mean 2.86 Å", "Voronoi_volume_A3": 13.5}, "guest_off_that_site_A": 0.56, "guest_to_neighbours_A": {"Si": [2.18], "Ni": [2.26, 2.47, 2.57, 2.67], "Al": [2.64, 3.01, 3.29]}, "guest_Voronoi_volume_A3": 14.2, "largest_move_of_the_host_A": 0.15, "guest_Bader_charge_e": -1.15, "guest_Hirshfeld_moment_muB": 0.0, "segregation_energy_eV": -2.02}, "PBEsol": {"guest_Hirshfeld_moment_muB": 0.0}, "RPBE": {"guest_Hirshfeld_moment_muB": 0.0}}, {"form": "in place of Al, 0.8 Å from the plane (the roomiest site)", "such_places_per_nm2": 0.86, "r²SCAN": {"site_without_the_guest": {"neighbours": "6 Ni at a mean 2.53 Å, 1 Si at a mean 2.47 Å, 4 Al at a mean 2.86 Å and 3 C at a mean 3.55 Å", "Voronoi_volume_A3": 13.5}, "guest_off_that_site_A": 0.62, "guest_to_neighbours_A": {"Si": [2.2], "Ni": [2.3, 2.32, 2.54], "Al": [2.55, 3.07]}, "guest_Voronoi_volume_A3": 14.2, "largest_move_of_the_host_A": 0.16, "guest_Bader_charge_e": -1.18, "guest_Hirshfeld_moment_muB": 0.0, "segregation_energy_eV": -1.96}}, {"form": "in place of Al, 0.8 Å from the plane", "such_places_per_nm2": 0.86, "r²SCAN": {"site_without_the_guest": {"neighbours": "6 Ni at a mean 2.48 Å, 3 Si at a mean 3.06 Å, 4 Al at a mean 2.82 Å and 1 C at a mean 3.10 Å", "Voronoi_volume_A3": 13.0}, "guest_off_that_site_A": 0.88, "guest_to_neighbours_A": {"Si": [2.17], "Ni": [2.25, 2.33, 2.55], "Al": [2.32]}, "guest_Voronoi_volume_A3": 14.6, "largest_move_of_the_host_A": 1.0, "guest_Bader_charge_e": -1.34, "guest_Hirshfeld_moment_muB": 0.0, "segregation_energy_eV": -1.81}}, {"form": "in place of Al, 0.8 Å from the plane", "such_places_per_nm2": 0.86, "r²SCAN": {"site_without_the_guest": {"neighbours": "6 Ni at a mean 2.49 Å, 4 Al at a mean 2.81 Å, 3 Si at a mean 3.08 Å and 3 C at a mean 3.58 Å", "Voronoi_volume_A3": 13.2}, "guest_off_that_site_A": 1.02, "guest_to_neighbours_A": {"Si": [2.18], "Ni": [2.18, 2.29, 2.5], "Al": [2.28]}, "guest_Voronoi_volume_A3": 14.0, "largest_move_of_the_host_A": 0.49, "guest_Bader_charge_e": -1.35, "guest_Hirshfeld_moment_muB": 0.0, "segregation_energy_eV": -1.8}}, {"form": "in place of Al, 0.8 Å from the plane", "such_places_per_nm2": 0.86, "r²SCAN": {"site_without_the_guest": {"neighbours": "6 Ni at a mean 2.48 Å, 2 Si at a mean 2.90 Å, 4 Al at a mean 2.84 Å and 3 C at a mean 3.63 Å", "Voronoi_volume_A3": 13.1}, "guest_off_that_site_A": 0.8, "guest_to_neighbours_A": {"Si": [2.16], "Ni": [2.22, 2.41, 2.48], "Al": [2.66, 2.9, 3.31]}, "guest_Voronoi_volume_A3": 13.9, "largest_move_of_the_host_A": 0.46, "guest_Bader_charge_e": -1.17, "guest_Hirshfeld_moment_muB": 0.0, "segregation_energy_eV": -1.66}}, {"form": "in place of Al, 0.8 Å from the plane", "such_places_per_nm2": 0.86, "r²SCAN": {"site_without_the_guest": {"neighbours": "6 Ni at a mean 2.48 Å, 2 Si at a mean 2.85 Å, 4 Al at a mean 2.86 Å and 2 C at a mean 3.42 Å", "Voronoi_volume_A3": 13.2}, "guest_off_that_site_A": 0.82, "guest_to_neighbours_A": {"Ni": [2.18, 2.37, 2.56, 2.59], "Si": [2.19], "Al": [2.51, 3.04]}, "guest_Voronoi_volume_A3": 13.7, "largest_move_of_the_host_A": 0.51, "guest_Bader_charge_e": -1.19, "guest_Hirshfeld_moment_muB": 0.0, "segregation_energy_eV": -1.32}}, {"form": "in place of Al, 3.2 Å from the plane (the tightest site)", "such_places_per_nm2": 0.86, "r²SCAN": {"site_without_the_guest": {"neighbours": "8 Ni at a mean 2.46 Å and 6 Al at a mean 2.86 Å", "Voronoi_volume_A3": 11.5}, "guest_to_neighbours_A": {"Ni": [2.21, 2.31, 2.32, 2.33, 2.35, 2.36, 2.57], "Al": [2.72, 2.82, 2.9, 3.04, 3.09, 3.11]}, "guest_Voronoi_volume_A3": 10.9, "largest_move_of_the_host_A": 0.19, "guest_Bader_charge_e": -0.83, "guest_Hirshfeld_moment_muB": 0.0, "segregation_energy_eV": -0.15}}], "lowest_form": {"segregation_energy_eV": {"r²SCAN": -2.02, "PBEsol": -1.6, "RPBE": -1.72}, "agreement": "The methods agree on the sign. In r²SCAN, PBEsol and RPBE the interface binds the guest. They span 0.42 eV, or 21% of the largest.", "second_code": "On the same structures and the relaxations' k-points, VASP's r²SCAN differs from our DFT code's by -0.088 eV, or 4.4% of the value."}, "cohesion": {"method": "The cell is parted between its two materials by 13 Å of vacuum, with a dipole correction, and relaxed. The change in the work of separation is the guest's energy on the faces less that in its lowest form at the interface (Rice and Wang's measure), so a positive one strengthens it and a negative one embrittles it. This is ideal brittle parting, with no plasticity, and it matters only as far as the guest gathers there. r²SCAN relaxed 5 of the potential's forms on the faces. The two materials stay joined at the cell's second interface.", "lab_check": "This sort missed its lab check, of the sign of a guest's effect on adhesion. With the guest in the lowest form that counted on either face, r²SCAN (in some cases r²SCAN+rVV10) had the right sign in 12 of 13 cases where it lowers a measured adhesion, and in 6 of 11 where it raises one (3 of 11 before we found values on oxides' faces unsound, and stopped counting them). With the guest kept on the wire's face those were 9 of 13 and 9 of 11. Most of the measurements are loose, and a bare face can be far more reactive than a real one.", "doubts": ["Some of these results are doubtful; see the notes after them."], "with_the_guest_on_the_face_of_the_wire": {"form": "in place of Al, 0.7 Å beyond the outermost plane of the face of NiAl", "r²SCAN": {"site_without_the_guest": {"neighbours": "6 Ni at a mean 2.51 Å and 4 Al at a mean 2.89 Å"}, "guest_off_that_site_A": 1.22, "guest_to_neighbours_A": {"Ni": [2.22, 2.22, 2.73], "Al": [2.26]}, "largest_move_of_the_host_A": 0.25, "guest_Bader_charge_e": -1.03, "guest_Hirshfeld_moment_muB": 0.0, "change_in_work_function_eV": -0.02, "segregation_energy_eV": -2.16}, "PBEsol": {"guest_Hirshfeld_moment_muB": 0.0}, "RPBE": {"guest_Hirshfeld_moment_muB": 0.0}, "change_in_work_of_separation_eV_per_guest": {"r²SCAN": -0.15, "PBEsol": -0.01, "RPBE": -0.25}, "at_this_coverage": {"r²SCAN": {"J_m2": -0.02, "percent_of_the_clean_work": -0.7}}, "agreement": "In r²SCAN and RPBE it lowers the work of this parting, which isn't the easiest. In PBEsol the value is within 0.05 eV of zero. They span 0.24 eV, or 96% of the largest."}, "with_the_guest_on_the_face_of_the_other_material": {"form": "1.6 Å beyond the outermost plane of the face of SiC, with one Al site left empty on the other face", "r²SCAN": {"site_without_the_guest": {"neighbours": "6 Ni at a mean 2.51 Å and 4 Al at a mean 2.88 Å"}, "guest_to_neighbours_A": {"Si": [2.38, 2.4, 2.42], "C": [2.97, 2.97, 2.97]}, "largest_move_of_the_host_A": 0.15, "guest_Bader_charge_e": -1.17, "guest_Hirshfeld_moment_muB": 0.04, "change_in_work_function_eV": -0.81, "segregation_energy_eV": -2.76}, "PBEsol": {"guest_Hirshfeld_moment_muB": 0.06}, "RPBE": {"guest_Hirshfeld_moment_muB": 0.05}, "change_in_work_of_separation_eV_per_guest": {"r²SCAN": -0.74, "PBEsol": -0.92, "RPBE": -1.12}, "at_this_coverage": {"r²SCAN": {"J_m2": -0.1, "percent_of_the_clean_work": -3.4}}, "agreement": "The methods agree on the sign. In r²SCAN, PBEsol and RPBE it lowers the work of separation of the interface. They span 0.38 eV, or 34% of the largest."}, "notes_on_the_results": {"doubts": ["In r²SCAN, PBEsol and RPBE, on the faces, the cell without the guest is magnetic, and the guest can change its moments."]}}, "structure": {"about": "The lowest form at the interface, relaxed in r²SCAN, in Å, from the guest outwards. The interface is normal to z.", "cell": [[0.0, 8.099, 0.0], [-14.318, 0.0, 0.0], [-0.861, 0.556, 22.527]], "atoms": "S 0.00 0.00 0.00; Si 0.04 -0.07 2.18; Ni -1.06 1.97 -0.31; Ni -1.19 -2.13 -0.36; Ni 1.80 1.80 -0.36; Al -2.60 -0.15 -0.42; Ni -1.10 -0.25 -2.41; Ni 1.78 -2.38 -0.29; Al 0.36 1.78 -2.40; Ni 1.85 -0.27 -2.40; C 0.41 1.66 2.69; C -1.67 -0.65 2.64; C 1.40 -1.24 2.67; Al 0.40 -2.27 -2.36; Al 3.30 -0.26 -0.41; Si -0.96 2.77 1.98; Si 2.10 2.21 1.95; Si -1.94 -2.40 1.91; Si -3.05 0.55 2.00; Si 1.11 -2.97 1.96; Si 3.10 -0.65 2.03; Al -2.51 1.81 -2.35; Al 0.37 3.85 -0.38; Al -2.52 -2.26 -2.40; Ni -3.91 1.89 -0.12; Al 3.26 1.73 -2.35; C -2.64 2.24 2.69; Al 0.39 -0.27 -4.39; C -0.60 -3.57 2.60; C 3.46 1.09 2.65; Ni -4.04 -2.20 -0.37; Al 3.28 -2.31 -2.29; Ni -1.07 3.84 -2.40; Al -2.50 3.90 -0.42; Ni -3.95 -0.28 -2.44; Ni 1.83 3.77 -2.39; Ni -1.08 1.76 -4.41; Si -1.66 -0.65 4.54; Si 0.41 1.67 4.56; Si 1.42 -1.23 4.57; Al 3.27 3.71 -0.37; Ni 1.82 1.76 -4.38; Ni -1.06 -2.30 -4.40; Al -2.48 -0.26 -4.43; Ni 4.83 1.71 -0.41; Ni 1.84 -2.32 -4.36; Ni 4.74 -0.29 -2.38; Ni 4.75 -2.45 -0.19; C 2.46 3.97 2.62; C -3.66 -3.00 2.57; C -4.74 -0.07 2.59; Al -5.41 -0.29 -0.42; C -1.29 1.09 5.17; Al 3.26 -0.29 -4.39; C -0.28 -1.81 5.17; C 1.78 0.52 5.17; C 4.47 -1.80 2.68; Si -4.02 3.31 1.98; Si -5.00 -1.82 1.94; Si 5.13 1.66 1.89; Si -2.65 2.24 4.55; Si -0.61 -3.55 4.51; Al 0.37 3.78 -4.39; Si 4.16 -3.52 1.99; Si 3.47 1.09 4.53; Ni -3.94 3.86 -2.42; Al -5.28 1.77 -2.37; Ni -3.90 1.74 -4.41; Al 6.16 -0.32 -0.42; C 0.76 3.42 5.16; C -3.36 -1.23 5.12; Al -5.39 -2.29 -2.38; Al -2.51 3.78 -4.43; Ni -3.92 -2.28 -4.44; C 2.79 -2.39 5.18; Ni 4.74 3.72 -2.38; Si 2.46 3.98 4.52; Si -6.13 1.11 1.91; Si -3.68 -2.97 4.49; Si -4.72 -0.07 4.49; Ni -1.04 -0.29 -6.43; Al -5.36 3.81 -0.42; Si 6.15 -1.25 2.05; Al 0.38 1.75 -6.40; Al 3.28 3.78 -4.37; Si 4.49 -1.80 4.56; Ni 4.70 1.75 -4.39; Ni 1.82 -0.26 -6.42; Al 0.40 -2.29 -6.39; Ni 4.70 -2.31 -4.34; Al 6.17 1.73 -2.42; Ni -6.67 1.67 -0.37; C -5.73 2.81 2.64; C -2.31 3.99 5.14; C -4.36 1.67 5.14; Al -5.33 -0.27 -4.47; Al 6.16 -2.34 -2.30; C 5.51 3.39 2.61; C 3.82 2.83 5.15; C 6.51 0.51 2.60; C 4.84 -0.06 5.15; Al -2.48 1.75 -6.47; Ni -6.75 -0.24 -2.48; Ni -6.80 -2.38 0.41; Al 6.19 3.71 -0.40; Si -1.29 1.09 7.05; Al -2.48 -2.30 -6.46; Si 1.78 0.52 7.05; Si -0.27 -1.80 7.07; Al 3.25 1.76 -6.38; Al 3.26 -2.28 -6.39; Ni -1.07 3.79 -6.42; Ni -3.90 -0.28 -6.47; Al 6.11 -0.28 -4.44; Ni 1.82 3.78 -6.33; C -6.74 -2.38 2.61; C 0.09 -0.05 7.68; Si -5.73 2.82 4.52; Si -3.35 -1.21 7.02; Si 0.76 3.43 7.05; Si 5.52 3.40 4.51; Al -5.33 3.78 -4.49; Si 6.53 0.51 4.50; Ni 4.67 -0.24 -6.44; Si 2.80 -2.38 7.08; Ni -6.73 3.70 -2.47; C -2.99 0.52 7.64; C -5.38 -3.53 5.12; C -6.42 -0.64 5.11; C -0.94 2.85 7.67; Ni -6.74 1.74 -4.44; C -1.98 -2.36 7.67; C 2.13 2.27 7.66; C 3.15 -0.62 7.67; C 5.86 -2.96 5.14; C 1.10 -2.95 7.73; Si -7.09 3.96 2.05; Ni -6.78 -2.28 -4.38; Si -2.32 4.00 7.03; Si -4.36 1.67 7.03; Al 0.42 -0.30 -8.45; Si -6.75 -2.38 4.52; Al 6.15 3.78 -4.44; Si 3.83 2.84 7.04; Ni -3.91 3.80 -6.54; Si 4.85 -0.05 7.03; Al -5.31 1.77 -6.49; Al -5.37 -2.30 -6.48; Ni -0.98 1.71 -8.50; Ni 1.84 1.77 -8.40; Ni 4.70 3.77 -6.41; Al -2.45 -0.31 -8.46; Ni -1.01 -2.36 -8.46; C 6.89 2.25 5.13; Ni 1.79 -2.30 -8.46; Al 3.21 -0.24 -8.44; Al 6.13 1.77 -6.44; Al 0.41 3.76 -8.34; Al 6.10 -2.29 -6.44; C -4.02 3.43 7.64; C -5.04 -1.79 7.62; Ni -6.77 -0.25 -6.45; C 5.20 1.69 7.65; C 4.17 -3.53 7.69; Si -6.41 -0.63 7.01; Si -5.39 -3.53 7.01; Ni -3.85 1.73 -8.57; Si 0.07 -0.04 9.56; Al -2.44 3.74 -8.53; Si 5.87 -2.95 7.04; Ni -3.93 -2.32 -8.51; Al 3.22 3.81 -8.33; Ni 4.66 1.82 -8.41; C -6.05 1.11 7.63; C 6.22 -1.20 7.62; Ni 4.61 -2.24 -8.50; Al -5.34 -0.26 -8.48; Si 2.13 2.26 9.53; Si -3.00 0.51 9.55; Si -0.97 2.86 9.56; Si -1.99 -2.36 9.56; Si 3.19 -0.59 9.56; Ni -6.76 3.77 -6.53; Si 1.10 -2.95 9.65; C -1.61 -0.63 10.19; C 0.43 1.69 10.21; C 1.47 -1.17 10.22; Al 6.08 -0.22 -8.44; Ni -0.99 -0.47 -10.37; Si -7.42 2.26 7.02; Al 0.49 1.66 -10.42; C -2.66 2.27 10.08; Ni 1.82 -0.27 -10.55; Al -5.34 3.79 -8.59; C 3.50 1.14 10.18; Al 0.40 -2.33 -10.58; C -0.63 -3.49 10.25; Al -2.33 1.64 -10.51; Si -4.01 3.43 9.54; Si -5.04 -1.77 9.51; Si 5.22 1.67 9.54; Ni -6.76 1.78 -8.50; Ni -0.76 3.71 -10.37; Si 4.20 -3.53 9.61; Al -2.49 -2.39 -10.52; Al 3.25 1.81 -10.43; Ni 1.83 3.78 -10.26; Ni -3.87 -0.38 -10.39; Al 6.08 3.83 -8.49; Al 3.17 -2.22 -10.46; C -4.68 -0.05 10.13; C -7.08 4.00 7.65; C 4.55 -1.77 10.10; C -3.70 -2.91 10.20; C 2.48 3.98 10.30; Si -6.04 1.09 9.53; Ni 4.61 -0.06 -10.38; Si 6.24 -1.18 9.51; Ni 7.48 -2.26 -8.55; Ni -3.75 3.69 -10.56; Al -5.29 1.74 -10.50; C -5.70 2.85 10.13; Ni 4.44 -4.26 -10.33; Al -5.44 -2.23 -10.51; C 6.58 0.53 10.12; C 5.57 3.42 10.23; Al 6.10 1.89 -10.44; Al 5.95 -2.18 -10.49; C -6.74 -2.36 10.14; Si -7.06 3.99 9.55; Ni 7.48 -0.15 -10.39; Ni 7.40 -4.22 -10.55"}, "run_times": ["relaxations with the learned potential PET-MAD, which propose the guest's sites, 3 runs (128 to 232 atoms): 101 to 506 s each on 16 vCPUs (AMD EPYC).", "r²SCAN relaxation in our DFT code, 15 runs (128 to 232 atoms): 86 to 740 s each on 8 vCPUs (AMD EPYC, Intel Xeon).", "r²SCAN single point, with a search for lower electronic states, in our DFT code, 8 runs (128 to 232 atoms): 30 to 196 s each on one H200.", "PBEsol stresses of the perfect crystal, for its lattice, in our DFT code (2 atoms): 5 s on 16 vCPUs (AMD EPYC).", "PBEsol single point, with a search for lower electronic states, in our DFT code (128 atoms): 56 s on 16 vCPUs (AMD EPYC).", "PBEsol single point, with a search for lower electronic states, in our DFT code, 6 runs (128 to 232 atoms): 18 to 52 s each on one H200.", "RPBE stresses of the perfect crystal, for its lattice, in our DFT code (2 atoms): 7 s on 16 vCPUs (AMD EPYC).", "RPBE single point, with a search for lower electronic states, in our DFT code (128 atoms): 99 s on 16 vCPUs (Intel Xeon).", "RPBE single point, with a search for lower electronic states, in our DFT code, 6 runs (128 to 232 atoms): 18 to 54 s each on one H200.", "r²SCAN single point, with a search for lower electronic states, in our DFT code, 8 runs (232 atoms): 474 to 763 s each on 16 vCPUs (AMD EPYC).", "r²SCAN relaxation in our DFT code, 10 runs (232 atoms): 16 to 28 s each on one H200."]}